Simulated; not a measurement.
{"case": "F as an interstitial at the interface of Al(001) on Ge(001)", "method": "The results below are calculated by density functional theory, and not measured. Each follows the name of its functional. The learned potential PET-MAD relaxed 149 starting structures. From its lowest, the roomiest holes, forms found in other regions and displacements of the best, r²SCAN in our DFT code (PAW, 500 eV, Gaussian smearing of 0.1 eV) relaxed 30 to 0.02 eV/Å on a shifted 3×3 k-mesh, and gave the listed sites' values on 5×5. The slab has a dipole correction. Its two ends are held, at the distance that PET-MAD's relaxation or else the clean cell gave, unless r²SCAN's stress across it was over 0.3 GPa and so reset that. HSE06, also in our DFT code, ran on the whole cell at r²SCAN's structures. Its value is its difference from r²SCAN on 3×3, added to r²SCAN's. Taking that on 2×2 instead moves the energies and shifts that are given by up to 0.03 eV. For 2 of HSE06's sites our DFT code warned that a state with a gap or unpaired electrons might lie lower, which wasn't pursued. Band edges are the bulk crystal's in the same functional, placed in the cell by the potential at its atoms. For the lower density, only each region's lowest site, and any undistorted rival of a distorted one, were relaxed again by r²SCAN in a wider cell, with spin where they had it and values on 3×3. The meshes leave a change of under about 0.03 eV between the densities unresolved. A site has spin only where a moment is given. Nothing has spin–orbit coupling.", "check_against_measurements": "This method failed its check against measurements: r²SCAN missed 14 segregation and partition energies at silicides and germanides by 0.46 eV (root mean square), against 0.28 eV for guessing zero, though nearly all of those rest on one study each and about half weren't at equilibrium. Its shifts at the lowest site missed 22 measured changes in the effective barrier, mostly at unknown densities of dopant, by 0.26 eV, against 0.29 eV for guessing no change, and had the right sign for only 11 of the 15 that were 0.1 eV or more. No measurement tested the segregation energy from the semiconductor's interior, which site is lowest, the barriers themselves, or any value in HSE06 or at the lower density.", "numerical_checks": "In 24 cases at contacts, r²SCAN single points in VASP came within 0.08 eV of our DFT code's for one segregation energy each and any shift, and a finer k-mesh moved those by up to 0.04 eV. A longer search found no lower site for that energy but for a form of Se in Si that only a dense sheet can take. A slab thinner by a fifth moved four dopants' energies at one contact by up to 0.07 eV from the semiconductor's interior and 0.13 eV from the metal's.", "limits": "This is one ordered interface at 0 K, with one dopant atom in each cell. It has no steps, dislocations, vacancies, clusters or second phases, which can dominate a real sample, and nothing tests whether so much of the dopant would dissolve.", "interface": "Calculated figures here are r²SCAN's, unless another method is named. Al (fcc, space group Fm-3m, with a = 3.99 Å before straining) is laid with its (001) face on Ge(001), and its [1 0 0] direction along the semiconductor's [1 1 0]. The semiconductor has r²SCAN's own lattice, and the contact is strained to fit it, by +0.5% both along that direction and across it. This orientation was picked because it fits a small cell, and needn't be the one in which a real film grows. The Ge ends in a plane of 4 Ge. The next plane has 8 Al, and the one over it 8 Al. The bonds from the semiconductor to the contact, up to 1.2 times the sum of the covalent radii, are 16 Ge–Al of 2.63 to 2.77 Å. The slab has 28 Å of the semiconductor under 16 Å of the contact. The contact's far face is held on the strained crystal's sites, and is bare. Hydrogen closes every bond of the semiconductor's far face. The learned potential PET-MAD searched over where the contact begins and how the two lie, with single atoms of Al added or removed, and r²SCAN relaxed 9 of its lowest structures. The lowest of those was taken. Short anneals with that potential then found no lower arrangement of the same atoms. The search may have missed a lower structure, and kept only abrupt ones, so any mixing or further reaction of the two crystals is left out. The structure wasn't compared with a measured one.", "definitions": "The segregation energy is that of the cell with F on the lowest site found at the interface, less that with it on the lowest found in one side's interior, both as an interstitial. It is negative where the dopant prefers the interface, which reaches from about 3.2 Å under the boundary to 3.9 Å over it. The boundary is the height at which Ge, below, meets Al. The energies in sites count from that lowest site at the interface. Every cell is neutral and has one dopant, so in an interior too the dopants form a sheet. Its carriers can pass to the other side, 1 to 2 nm away, so that reference isn't a bulk crystal's at a set Fermi level. The shift is the doped cell's barrier for electrons less the clean cell's, from the electrostatic potential at the deep atoms of each side, so that it includes any band bending in the first 1 to 2 nm. The barrier for holes changes by as much the other way. A barrier lies between the Fermi level and a band edge of bulk Ge, and is negative where the Fermi level is in that band. F was also tried in place of Al or Ge, with DFT only where the potential put that near the lowest. Sites that replace different atoms are compared at the chemical potentials that the crystals Ge and Al set.", "warnings": ["Some of these results are doubtful; see the notes after them."], "dopant_density_in_1e14_per_cm2": 1.55, "segregation_energy_eV": {"from the interior of Ge": {"r2SCAN": null, "HSE06": null}, "from the interior of Al": {"r2SCAN": null, "HSE06": null}}, "electron_barrier_shift_eV": {"r2SCAN": 0.02, "HSE06": 0.02}, "lowest_site_at_the_interface": {"relaxed_in": "r2SCAN", "place": "the interface", "sort": "as an interstitial", "height_over_the_boundary_A": -0.8, "neighbours": "1 Al at 1.72 Å", "an_atom_beside_it_bonds_to_one_beside_its_copy_in_the_next_cell": true, "largest_move_of_another_atom_A": 0.7}, "partition_energy_eV": {"inside Al less inside Ge": {"r2SCAN": -0.7, "HSE06": -0.95}}, "barriers_eV": {"r2SCAN": {"clean": {"for electrons": 0.16, "for holes": 0.19}, "doped": {"for electrons": 0.18, "for holes": 0.17}}, "HSE06": {"clean": {"for electrons": 0.41, "for holes": 0.34}, "doped": {"for electrons": 0.43, "for holes": 0.32}}}, "at_a_lower_density_in_r2SCAN": {"dopant_density_in_1e14_per_cm2": 0.78, "segregation_energy_eV": {"from the interior of Ge": null, "from the interior of Al": null}, "electron_barrier_shift_eV": null, "neighbours_at_the_interface": "1 Al at 1.75 Å"}, "over_all_sorts_of_site_in_r2SCAN": {"lowest_sort": {"at the interface": "in place of Al", "inside Ge": "as an interstitial", "inside Al": "in place of Al"}, "segregation_energy_eV": {"from the interior of Ge": -1.82, "from the interior of Al": -0.91}, "electron_barrier_shift_eV": 0.02}, "sites": [{"relaxed_in": "r2SCAN", "place": "the interior of Ge", "sort": "as an interstitial", "height_over_the_boundary_A": -15.2, "neighbours": "10 Ge at 2.41 to 2.89 Å", "counts_as_the_interface": false, "energy_eV": {"r2SCAN": 1.72, "HSE06": 1.92}, "raises_the_upper_ends_levels_against_the_lowers_by_eV": {"r2SCAN": -0.47}}, {"relaxed_in": "r2SCAN", "place": "the interface", "sort": "as an interstitial", "height_over_the_boundary_A": -3.6, "neighbours": "2 Ge at 1.97 to 2.36 Å", "counts_as_the_interface": true, "energy_eV": {"r2SCAN": 1.05}, "electron_barrier_shift_eV": {"r2SCAN": 0.17}}, {"relaxed_in": "r2SCAN", "place": "the interface", "sort": "as an interstitial", "height_over_the_boundary_A": -0.8, "neighbours": "1 Al at 1.72 Å", "an_atom_beside_it_bonds_to_one_beside_its_copy_in_the_next_cell": true, "largest_move_of_another_atom_A": 0.7, "counts_as_the_interface": true, "energy_eV": {"r2SCAN": 0.0, "HSE06": 0.0}, "electron_barrier_shift_eV": {"r2SCAN": 0.02, "HSE06": 0.02}}, {"relaxed_in": "r2SCAN", "place": "the interface", "sort": "as an interstitial", "height_over_the_boundary_A": -0.2, "neighbours": "2 Al at 1.82 to 1.91 Å", "an_atom_beside_it_bonds_to_one_beside_its_copy_in_the_next_cell": true, "largest_move_of_another_atom_A": 0.9, "counts_as_the_interface": true, "energy_eV": {"r2SCAN": 0.06, "HSE06": 0.05}, "electron_barrier_shift_eV": {"r2SCAN": null, "HSE06": null}}, {"relaxed_in": "r2SCAN", "place": "the interface", "sort": "as an interstitial", "height_over_the_boundary_A": 0.0, "neighbours": "2 Al at 1.90 to 1.91 Å", "counts_as_the_interface": true, "energy_eV": {"r2SCAN": 0.45}, "electron_barrier_shift_eV": {"r2SCAN": 0.04}}, {"relaxed_in": "r2SCAN", "place": "the interface", "sort": "in place of Al", "height_over_the_boundary_A": 1.2, "neighbours": "2 Al at 1.83 to 1.91 Å", "replaces_atom": 88, "moved_off_that_site_A": 1.4, "counts_as_the_interface": true, "energy_eV": {"r2SCAN": -0.11, "HSE06": -0.1}, "electron_barrier_shift_eV": {"r2SCAN": 0.02, "HSE06": 0.02}}, {"relaxed_in": "r2SCAN", "place": "the interior of Al", "sort": "as an interstitial", "height_over_the_boundary_A": 5.9, "neighbours": "4 Al at 1.98 to 2.02 Å", "counts_as_the_interface": false, "energy_eV": {"r2SCAN": 1.02, "HSE06": 0.97}}, {"relaxed_in": "r2SCAN", "place": "the interior of Al", "sort": "in place of Al", "height_over_the_boundary_A": 7.8, "neighbours": "3 Al at 1.94 to 1.95 Å", "replaces_atom": 83, "moved_off_that_site_A": 1.5, "counts_as_the_interface": false, "energy_eV": {"r2SCAN": 0.81}}, {"relaxed_in": "r2SCAN", "place": "the interior of Al", "sort": "as an interstitial", "height_over_the_boundary_A": 7.9, "neighbours": "4 Al at 1.98 to 2.00 Å", "counts_as_the_interface": false, "energy_eV": {"r2SCAN": 1.05}}], "change_in_an_electrons_potential_energy": {"about": "In r²SCAN, with the dopant on that lowest site: the median over the other atoms in slices of 4 Å, against the deep atoms of Ge.", "height_over_the_boundary_A": [-29, -26, -22, -18, -13, -10, -6, -2, 2, 6, 10, 14, 17], "eV": [0.0, 0.0, 0.0, 0.0, 0.0, 0.0, 0.0, 0.01, -0.02, -0.02, -0.02, -0.02, -0.02]}, "why_null": ["For the lower density's energy from Ge, the lower density's energy from Al and the lower density's shift: the wider cell rearranged away from the dopant.", "For r²SCAN's segregation energy from Ge, HSE06's segregation energy from Ge, r²SCAN's segregation energy from Al, HSE06's segregation energy from Al and a shift in sites: a site's form may exist only in a dense sheet, and no wider cell bore it out."], "structures": {"about": "Cartesian positions in Å, both relaxed in r²SCAN. The doped one has the lowest site at the interface, and began with the dopant in a hole of the clean one. Atoms count from 1.", "cell": [[8.0261, 0.0, 0.0], [0.0, 8.0261, 0.0], [0.0, 0.0, 60.7106]], "boundary_z": 37.21, "held_atoms": [1, 2, 8, 9, 15, 16, 22, 23, 29, 30, 31, 32, 33, 34, 35, 36, 128, 129, 133, 134, 138, 139, 143, 144, 148, 149, 153, 154, 158, 159, 163, 164], "clean": ["Ge 4.321 4.016 8.206", "Ge 3.968 6.022 9.535", "Ge 5.979 2.009 10.953", "Ge 6.029 4.016 12.371", "Ge 0.010 0.002 13.792", "Ge 0.005 2.009 15.214", "Ge 2.012 6.021 16.637", "Ge 4.321 0.003 8.206", "Ge 3.968 2.009 9.535", "Ge 5.979 6.022 10.953", "Ge 6.029 0.002 12.371", "Ge 0.010 4.015 13.792", "Ge 0.005 6.022 15.214", "Ge 2.012 2.008 16.637", "Ge 0.307 4.016 8.206", "Ge 7.981 6.022 9.535", "Ge 1.966 2.009 10.952", "Ge 2.016 4.015 12.371", "Ge 4.023 0.002 13.792", "Ge 4.018 2.009 15.214", "Ge 6.025 6.021 16.637", "Ge 0.308 0.003 8.206", "Ge 7.981 2.009 9.535", "Ge 1.966 6.022 10.952", "Ge 2.016 0.002 12.371", "Ge 4.023 4.015 13.792", "Ge 4.018 6.022 15.214", "Ge 6.025 2.008 16.637", "H 5.827 4.016 7.945", "H 3.671 4.016 6.823", "H 5.828 0.003 7.946", "H 3.671 0.003 6.823", "H 1.815 4.016 7.948", "H 7.686 4.016 6.822", "H 7.685 0.004 6.822", "H 1.815 0.003 7.946", "Ge 2.012 0.002 18.060", "Ge 4.019 4.015 19.483", "Ge 4.019 6.021 20.907", "Ge 6.026 2.008 22.330", "Ge 6.027 4.014 23.754", "Ge 0.007 0.001 25.177", "Ge 0.008 2.007 26.601", "Ge 2.014 6.020 28.024", "Ge 2.015 0.000 29.448", "Ge 4.022 4.013 30.872", "Ge 2.012 4.015 18.060", "Ge 4.019 0.001 19.483", "Ge 4.019 2.008 20.907", "Ge 6.026 6.021 22.330", "Ge 6.027 0.001 23.754", "Ge 0.007 4.014 25.177", "Ge 0.008 6.020 26.601", "Ge 2.014 2.007 28.024", "Ge 2.015 4.013 29.448", "Ge 4.021 0.000 30.872", "Ge 6.025 0.002 18.060", "Ge 0.006 4.014 19.483", "Ge 0.006 6.021 20.907", "Ge 2.013 2.008 22.330", "Ge 2.014 4.014 23.754", "Ge 4.020 0.001 25.177", "Ge 4.021 2.007 26.601", "Ge 6.027 6.020 28.024", "Ge 6.028 0.000 29.448", "Ge 0.008 4.013 30.872", "Ge 6.025 4.015 18.060", "Ge 0.006 0.001 19.483", "Ge 0.006 2.008 20.907", "Ge 2.013 6.021 22.330", "Ge 2.014 0.001 23.754", "Ge 4.020 4.014 25.177", "Ge 4.021 6.020 26.601", "Ge 6.027 2.007 28.024", "Ge 6.028 4.013 29.447", "Ge 0.009 0.000 30.872", "Ge 4.022 6.020 32.296", "Ge 6.029 2.006 33.722", "Ge 6.030 4.013 35.158", "Ge 0.011 -0.001 36.727", "Al 4.026 6.018 38.415", "Al 6.033 8.024 42.441", "Al 4.027 8.023 44.423", "Al 6.033 6.017 40.455", "Al 4.027 6.017 42.447", "Al 2.021 6.017 44.401", "Al 0.013 4.011 40.532", "Al 2.019 4.011 38.607", "Ge 4.022 2.006 32.296", "Ge 6.029 6.019 33.721", "Ge 6.030 0.000 35.158", "Ge 0.011 4.012 36.727", "Al 4.026 2.005 38.416", "Al 6.033 4.011 42.441", "Al 4.027 4.010 44.423", "Al 6.033 2.004 40.455", "Al 4.027 2.004 42.447", "Al 2.021 2.004 44.401", "Al 0.013 8.024 40.532", "Al 2.019 8.024 38.607", "Ge 0.009 6.019 32.296", "Ge 2.016 2.006 33.721", "Ge 2.017 4.013 35.158", "Ge 4.024 8.025 36.727", "Al 0.013 6.018 38.416", "Al 2.020 8.024 42.441", "Al 0.014 8.023 44.423", "Al 2.020 6.017 40.455", "Al 0.014 6.017 42.447", "Al 6.034 6.017 44.401", "Al 4.026 4.011 40.532", "Al 6.032 4.011 38.607", "Ge 0.009 2.007 32.296", "Ge 2.016 6.019 33.722", "Ge 2.017 0.000 35.158", "Ge 4.024 4.012 36.727", "Al 0.013 2.005 38.415", "Al 2.020 4.011 42.441", "Al 0.014 4.010 44.423", "Al 2.020 2.004 40.455", "Al 0.014 2.004 42.447", "Al 6.034 2.004 44.401", "Al 4.026 8.024 40.532", "Al 6.032 8.024 38.607", "Al 6.034 8.023 46.364", "Al 4.028 8.023 48.312", "Al 2.022 8.022 50.267", "Al 0.016 8.022 52.225", "Al 6.041 8.022 54.211", "Al 4.028 6.016 46.370", "Al 2.022 6.016 48.319", "Al 0.016 6.016 50.270", "Al 6.035 6.015 52.225", "Al 4.035 6.015 54.211", "Al 6.034 4.010 46.364", "Al 4.028 4.010 48.312", "Al 2.022 4.009 50.267", "Al 0.016 4.009 52.225", "Al 6.041 4.009 54.211", "Al 4.028 2.003 46.370", "Al 2.022 2.003 48.319", "Al 0.015 2.003 50.270", "Al 6.035 2.002 52.225", "Al 4.035 2.002 54.211", "Al 2.021 8.023 46.364", "Al 0.015 8.023 48.312", "Al 6.035 8.022 50.267", "Al 4.029 8.022 52.225", "Al 2.028 8.022 54.211", "Al 0.015 6.016 46.370", "Al 6.035 6.016 48.319", "Al 4.029 6.016 50.270", "Al 2.022 6.015 52.225", "Al 0.022 6.015 54.211", "Al 2.021 4.010 46.364", "Al 0.015 4.010 48.312", "Al 6.035 4.009 50.267", "Al 4.029 4.009 52.225", "Al 2.028 4.009 54.211", "Al 0.015 2.003 46.370", "Al 6.035 2.003 48.319", "Al 4.029 2.003 50.270", "Al 2.022 2.002 52.225", "Al 0.022 2.002 54.211"], "doped": ["Ge 4.321 4.016 8.206", "Ge 3.968 6.023 9.535", "Ge 5.979 2.008 10.951", "Ge 6.029 4.014 12.368", "Ge 0.009 -0.001 13.787", "Ge 0.004 2.006 15.208", "Ge 2.011 6.018 16.630", "Ge 4.321 0.003 8.206", "Ge 3.968 2.009 9.535", "Ge 5.979 6.021 10.951", "Ge 6.029 0.001 12.368", "Ge 0.009 4.013 13.787", "Ge 0.004 6.019 15.209", "Ge 2.011 2.005 16.629", "Ge 0.307 4.016 8.206", "Ge 7.981 6.022 9.535", "Ge 1.966 2.008 10.951", "Ge 2.016 4.014 12.368", "Ge 4.022 -0.001 13.787", "Ge 4.017 2.006 15.208", "Ge 6.024 6.018 16.630", "Ge 0.308 0.003 8.206", "Ge 7.981 2.009 9.535", "Ge 1.966 6.021 10.951", "Ge 2.016 0.001 12.368", "Ge 4.022 4.013 13.787", "Ge 4.017 6.019 15.209", "Ge 6.024 2.005 16.629", "H 5.828 4.016 7.945", "H 3.671 4.016 6.823", "H 5.828 0.003 7.946", "H 3.672 0.003 6.823", "H 1.815 4.016 7.948", "H 7.686 4.016 6.822", "H 7.685 0.004 6.822", "H 1.815 0.003 7.946", "Ge 2.011 -0.001 18.051", "Ge 4.018 4.009 19.473", "Ge 4.018 6.017 20.891", "Ge 6.025 2.004 22.320", "Ge 6.024 4.014 23.738", "Ge 0.006 -0.009 25.159", "Ge 0.006 2.005 26.564", "Ge 2.017 6.019 28.019", "Ge 2.010 0.015 29.426", "Ge 4.020 3.971 30.842", "Ge 2.011 4.010 18.051", "Ge 4.018 -0.001 19.472", "Ge 4.018 2.004 20.897", "Ge 6.023 6.017 22.313", "Ge 6.024 -0.006 23.738", "Ge 0.005 4.019 25.159", "Ge 0.006 6.018 26.596", "Ge 2.005 2.006 27.989", "Ge 2.010 3.997 29.426", "Ge 4.020 0.042 30.842", "Ge 6.024 -0.001 18.051", "Ge 0.005 4.010 19.473", "Ge 0.005 6.017 20.893", "Ge 2.011 2.004 22.320", "Ge 2.013 4.015 23.738", "Ge 4.019 -0.004 25.162", "Ge 4.019 2.005 26.579", "Ge 6.021 6.019 28.019", "Ge 6.030 0.015 29.426", "Ge 0.007 4.008 30.855", "Ge 6.024 4.010 18.051", "Ge 0.005 -0.002 19.473", "Ge 0.005 2.004 20.896", "Ge 2.013 6.017 22.313", "Ge 2.013 -0.006 23.738", "Ge 4.019 4.014 25.162", "Ge 4.019 6.018 26.589", "Ge 6.034 2.006 27.989", "Ge 6.030 3.997 29.426", "Ge 0.007 0.004 30.855", "Ge 4.022 6.020 32.173", "Ge 6.063 2.007 33.761", "Ge 6.000 4.071 35.125", "Ge 0.010 -0.676 36.484", "Al 4.026 6.017 38.410", "Al 6.038 8.030 42.443", "Al 4.028 8.027 44.422", "Al 5.998 6.016 40.502", "Al 4.028 6.016 42.452", "Al 2.022 6.016 44.401", "Al 0.014 3.979 40.540", "Al 1.989 4.058 38.582", "Ge 4.020 2.007 32.348", "Ge 5.975 6.020 33.628", "Ge 6.000 -0.057 35.125", "Ge 0.010 4.691 36.481", "Al 4.026 2.004 38.370", "Al 6.039 4.001 42.443", "Al 4.028 4.004 44.422", "Al 6.009 2.003 40.414", "Al 4.027 2.003 42.439", "Al 2.023 2.003 44.395", "Al 0.014 8.051 40.541", "Al 1.988 7.974 38.582", "Ge 0.008 6.019 32.272", "Ge 1.978 2.007 33.762", "Ge 2.047 4.072 35.125", "Ge 4.024 8.013 36.715", "Al 0.013 6.014 38.710", "Al 2.017 8.030 42.445", "Al 0.015 8.021 44.426", "Al 2.056 6.016 40.501", "Al 0.015 6.016 42.453", "Al 6.033 6.016 44.401", "Al 4.026 4.006 40.512", "Al 6.064 4.059 38.582", "Ge 0.008 2.006 32.288", "Ge 2.068 6.020 33.627", "Ge 2.046 -0.057 35.125", "Ge 4.024 4.023 36.715", "Al 0.015 2.000 38.490", "Al 2.016 4.001 42.444", "Al 0.015 4.011 44.425", "Al 2.043 2.003 40.418", "Al 0.014 2.003 42.441", "Al 6.032 2.003 44.394", "Al 4.026 8.026 40.512", "Al 6.065 7.973 38.581", "Al 6.036 8.022 46.361", "Al 4.029 8.021 48.306", "Al 2.030 8.022 50.266", "Al 0.016 8.022 52.225", "Al 6.041 8.022 54.211", "Al 4.028 6.016 46.364", "Al 2.025 6.016 48.313", "Al 0.015 6.016 50.266", "Al 6.036 6.015 52.225", "Al 4.035 6.015 54.211", "Al 6.036 4.009 46.361", "Al 4.029 4.010 48.307", "Al 2.030 4.009 50.266", "Al 0.016 4.009 52.225", "Al 6.041 4.009 54.211", "Al 4.028 2.003 46.368", "Al 2.027 2.003 48.315", "Al 0.015 2.002 50.268", "Al 6.036 2.002 52.225", "Al 4.035 2.002 54.211", "Al 2.020 8.023 46.362", "Al 0.015 8.025 48.324", "Al 6.027 8.023 50.266", "Al 4.029 8.022 52.225", "Al 2.028 8.022 54.211", "Al 0.015 6.016 46.368", "Al 6.032 6.016 48.313", "Al 4.029 6.016 50.264", "Al 2.022 6.015 52.225", "Al 0.022 6.015 54.211", "Al 2.021 4.008 46.362", "Al 0.015 4.007 48.323", "Al 6.027 4.008 50.266", "Al 4.029 4.009 52.225", "Al 2.028 4.009 54.211", "Al 0.015 2.003 46.366", "Al 6.030 2.003 48.314", "Al 4.028 2.003 50.263", "Al 2.022 2.002 52.225", "Al 0.022 2.002 54.211", "F 0.013 2.011 36.774"]}, "notes_on_the_results": {"warnings": ["At the interface r²SCAN puts F 0.11 eV lower in place of Al, so the main values aren't those of its lowest site.", "On some of the other sites r²SCAN's Fermi level reaches a band edge, which limits their shifts.", "On one or more of the main sites, an atom beside F bonds to one beside its copy in the next cell. A lone dopant may not be able to take that form, so any values at the lower density are the better guide.", "Inside Al, r²SCAN puts F 0.21 eV lower in place of Al, so the main value from there isn't counted from its lowest site."]}, "run_times": ["r²SCAN relaxation in our DFT code, 35 runs (164 to 165 atoms): 170 to 749 s each on 16 vCPUs (AMD EPYC).", "search of the dopant's sites with the learned potential PET-MAD (164 atoms): 552 s on 16 vCPUs (AMD EPYC).", "r²SCAN single point in our DFT code, 25 runs (1 to 165 atoms): 5 to 621 s each on 16 vCPUs (AMD EPYC).", "r²SCAN relaxation in our DFT code, 10 runs (165 to 329 atoms): 268 to 608 s each on 32 vCPUs (AMD EPYC).", "HSE06 single point in our DFT code, 6 runs (164 to 165 atoms): 262 to 451 s each on 60 vCPUs (AMD EPYC, Intel Xeon).", "HSE06 single point in our DFT code, 6 runs (164 to 165 atoms): 104 to 171 s each on 32 vCPUs (AMD EPYC).", "HSE06 single point in our DFT code (1 atoms): 12 s on 16 vCPUs (AMD EPYC).", "r²SCAN single point in our DFT code, 4 runs (328 to 329 atoms): 477 to 658 s each on 32 vCPUs (AMD EPYC).", "r²SCAN band edges of a bulk crystal in our DFT code, 2 runs (2 atoms): 6 to 7 s each on 16 vCPUs (AMD EPYC).", "HSE06 band edges of a bulk crystal in our DFT code (2 atoms): 9 s on 16 vCPUs (AMD EPYC)."]}